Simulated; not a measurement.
{"formula": "Tl2SrPuCl8", "space_group": "P2/m", "property": "effective masses", "method": {"name": "r²SCAN+rVV10 without spin–orbit coupling or phonons, as the bare bands' conductivity masses, averaged over each edge's carriers at 300 K", "program": "The DFT code and BoltzTraP2 26.3.1", "known_error": "We have no test on magnets or on bands as narrow as its electrons', whose masses depend strongly on the functional, and whose real carriers often hop as small polarons."}, "notes": ["A carrier's mass is the harmonic mean over directions.", "The distance to the next band is the least at one k-point, among the states within 0.1 eV of the edge.", "The moments are held in their order, which a real crystal may have lost at 300 K. Another order, even of nearly the same energy, can halve or double a heavy mass.", "Values are capped at 50 mₑ. A heavier mass is only rough, and the interpolation's noise can make it far too light.", "In reality an actinide's 5f bands are much changed by spin–orbit coupling and by correlation, which are left out, so the figures for any edge that is made of them are only a rough guide.", "The remaining notes are on the crystal's structure and ground state.", "A partly filled 5f shell has several states in r²SCAN, and a calculation can end in one that is up to 0.1 eV per atom above the lowest, with another gap and another ranking of the magnetic orders.", "r²SCAN puts the filled 5f levels of plutonium too high and the empty ones too low, so the real gap may be much wider than r²SCAN's, as it was by 1.5 to 2 eV in our tests of three dioxides.", "r²SCAN+rVV10 can choose the wrong magnetic order, or give one to a crystal that really has none."], "caution": "Some of these results are doubtful; see the notes after them.", "values": {"electron_mass_mₑ": 15, "electron_masses_by_direction_mₑ": {"along a": 8.4, "along c": 14, "along b": "over 50"}, "electron_density_of_states_mass_mₑ": 10, "effective_density_of_conduction_states_at_300_K_per_cm3": 8.3e+20, "distance_to_the_next_conduction_band_of_its_spin_eV": 0.0, "hole_mass_mₑ": 1.1, "hole_masses_by_direction_mₑ": {"at 3° from the normal to the bc plane": 0.66, "at 3° from c": 1.3, "along b": 1.7}, "hole_density_of_states_mass_mₑ": 1.1, "effective_density_of_valence_states_at_300_K_per_cm3": 2.9e+19, "distance_to_the_next_valence_band_of_its_spin_eV": 0.25}, "structure": {"cell": {"a": 7.434, "b": 9.711, "c": 4.773, "beta": 90.75}, "sites": [["Tl", "2i", 0, 0.2451, 0], ["Sr", "1g", 0.5, 0, 0.5], ["Pu", "1h", 0.5, 0.5, 0.5], ["Cl", "2m", 0.2628, 0, -0.0021], ["Cl", "2n", 0.2948, 0.5, -0.0038], ["Cl", "4o", 0.285, 0.2751, 0.5036]], "relaxed_in": "r²SCAN+rVV10", "starting_structure": "a calculated one from the Alexandria database"}, "ground_state": {"method": "r²SCAN+rVV10", "program": "dft", "energy_above_hull_meV_per_atom": 57, "magnetic_order": "antiferromagnetic", "kind_of_order_is_decided_in_this_method": false}, "notes_on_the_results": {"notes": ["Electrons: 8.40 mₑ along a, 14.0 along c and 180 along b, with a harmonic mean of 15.3. Their density-of-states mass, with all bands and valleys, is 10.3 mₑ. At the edge's own wavevector, the next band of its spin lies 0.10 eV higher. Among the states within 0.1 eV of the edge, that vertical distance falls to zero.", "The gap of these bands, 0.28 eV, is well under HSE06's, 0.92, so their edges may be other states than the real ones, or have other shapes.", "The magnetic cell is twice as large as the crystal's primitive cell. That folds the bands, so the next band can be the same one, brought from another wavevector.", "The remaining notes are on the crystal's structure and ground state.", "The crystal's relaxation moved far from the starting structure.", "The ground state's moments on plutonium are the spins alone, without the orbital moments that spin–orbit coupling brings. The real moments on plutonium, and their order, may be quite different, or they may vanish.", "The magnetic order is undecided, since the lowest states are too close to rank with confidence.", "The gap depends on the order: in r²SCAN+rVV10 and on the same k-points, another state, with a net moment of 4.0 μB per formula unit, has a gap that is 0.09 eV narrower."]}, "run_times": {"this_property": ["r²SCAN+rVV10 single point with band energies, 5 runs (24 atoms, 72 k-points, spin-polarised): from 4.2 min (bands at 32 k-points) to 21 min (bands at 267 k-points) on 16 vCPUs (Intel Xeon), summing to 46 min.", "BoltzTraP2, band interpolation and Boltzmann transport (24 atoms, 10 bands, 479 irreducible k-points): 7 s on 4 vCPUs (AMD EPYC).", "Together these used 12 vCPU-hours."]}}